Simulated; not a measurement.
{"formula": "SnTaO3", "space_group": "C2", "property": "Seebeck coefficient against doping and temperature", "of": {"carriers": "electrons"}, "method": {"name": "Boltzmann equation at a constant relaxation time, on r²SCAN's bands with spin–orbit coupling", "program": "The DFT code and BoltzTraP2 26.3.1", "known_error": "In our tests on six undoped semimetals at 300 K, it had the wrong sign in four, and missed the measured coefficients by 9 to 177 μV/K. In later tests with the DFT code on ScAs and WSi₂, whose bands overlap by over 1 eV, it had the right signs, and missed their small coefficients by up to 7 μV/K. In our tests on 18 doped crystals with gaps under 1 eV in r²SCAN, it missed 76 measured coefficients by 24 μV/K in the median, and nine in ten by under 100."}, "notes": ["BoltzTraP2 interpolated the bands from 459 k-points that symmetry leaves distinct, and misses further points near the edges by about 7 meV.", "Each mass is that of one parabolic band with as many electrons and the same conductivity or Seebeck coefficient. Those are of the electrons alone, and count the undoped crystal's own among them.", "While one sign of carrier conducts, the coefficient depends on how the relaxation time changes with energy, and not on its length. The second set of values has scattering in proportion to the density of states, which in doped crystals missed measurements by more, nearly always falling short, and sometimes had the wrong sign. Among undoped semimetals it had the measured sign in CoSi, NbP, NbAs, TaAs and ScAs, but on r²SCAN's bands not in Fe₂VAl.", "Doping only moves the Fermi level in the static crystal's bands, which is crude at 10²¹ per cm³. Phonon drag and polarons are left out, and whether the crystal can be so doped or so heated isn't calculated."], "caution": "Some of these results are doubtful; see the notes after them.", "values": {"seebeck_coefficient_microvolt_per_K": null}, "structure": {"cell": {"a": 5.303, "b": 9.185, "c": 7.049, "beta": 103.35}, "sites": [["Sn", "2a", 0, 0, 0], ["Sn", "2a", 0, 0.3326, 0], ["Ta", "2b", 0, 0.1632, 0.5], ["Ta", "2b", 0, 0.5016, 0.5], ["O", "4c", 0.0486, 0.3298, 0.3336], ["O", "4c", 0.1436, 0.0267, 0.3299], ["O", "4c", 0.1517, 0.6284, 0.3395]], "relaxed_in": "r²SCAN", "starting_structure": "a calculated one from the Alexandria database"}, "ground_state": {"method": "r²SCAN", "program": "dft", "energy_above_hull_meV_per_atom": 108, "magnetic_order": "none"}, "notes_on_the_results": {"notes": ["The interpolation puts a band edge 46 meV beyond every calculated level, which is more than our check allows. So the figures are only a guide, and aren't counted as this crystal's values.", "The undoped crystal's own electrons and holes change the coefficient by 10 μV/K or more up to 10¹⁹ per cm³ at 300 K, up to 10¹⁹ at 600 K and up to 10²⁰ at 900 K, and the second set's often at heavier doping and lower temperature too. Those values hang on the overlap, and on giving electrons and holes the same relaxation time. r²SCAN can close a real gap. HSE06 gives these bands a gap of 0.05 eV.", "The bands have an overlap of 0.01 eV, against a gap or overlap of under 0.05 eV without spin–orbit coupling. A narrow gap or an overlap can change much with the method, and these results with it.", "Within 0.3 eV of their bottom, the conduction bands have minima at a point near k = (0.02, 0, 0) (2 valleys, in one spin–orbit branch). Here k is in the reciprocal axes of the conventional cell. Valleys with a barrier of under 15 meV between them count as one. Where the coupling parts the spins, a valley that is named for a point may lie beside it.", "If the real crystal has a gap, even HSE06 may leave it too narrow or closed, since the structure was relaxed without one, which can move the bonds that set it.", "The undoped values hang on the overlap, and the coefficient above all on the assumption that electrons and holes have the same relaxation time.", "A null Seebeck coefficient at one doping is where the Fermi level would lie over 0.5 eV beyond the overlap, which wasn't calculated.", "The values without an axis are for grains of all orientations side by side. In so low a symmetry the axes are the conductivity's principal ones, which are found anew at each doping and temperature. It can conduct under 5% as well along the third as it does at best, so the coefficient there is of little use, and a few carriers of the other sign can set it.", "The highest power factor is sought among the dopings of 10¹⁷ to 10²¹ per cm³ that give the coefficient the carriers' own sign, and leave the Fermi level within 0.5 eV of the overlap. At 300, 600 and 900 K its coefficient is under 100 μV/K in size, so the carriers' own conduction of heat would leave a poor thermoelectric.", "The remaining notes are on the crystal's structure and ground state.", "The ground state's bands, in r²SCAN, touch or overlap only slightly, and that functional can close a real gap."]}, "run_times": {"this_property": ["r²SCAN+SOC single point with band energies, 4 runs (10 atoms, 324 k-points): from 38 s (bands at 121 k-points) to 48 s (bands at 165 k-points) on 16 vCPUs (AMD EPYC), summing to 2.9 min.", "BoltzTraP2, band interpolation and Boltzmann transport (10 atoms, 6 bands, 459 irreducible k-points): 30 s on 4 vCPUs (AMD EPYC).", "BoltzTraP2, band interpolation and search for valleys (10 atoms, 6 bands, 459 irreducible k-points): 30 s on 4 vCPUs (AMD EPYC).", "Together these used 50 vCPU-minutes."]}}